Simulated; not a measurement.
{"formula": "BiSnSbO6", "space_group": "P-31c", "property": "point defect", "of": {"defect": "W on Sb's site"}, "method": {"name": "r²SCAN supercell at one k-point, searched from several starting structures in PBEsol, relaxed in VASP, given its energies by single points in our DFT code, corrected for its size, and set against HSE06's band edges", "program": "VASP 6.6.1 for the supercells' structures, with our DFT code for their energies, our DFT code for the band edges and the permittivity, and pydefect 0.10.1 for the correction", "known_error": "Twenty donors' levels were 0.15 eV from measured ones on average, but the seven deeper than 0.1 eV were 0.4 off and the worst 1.4; formation energies were 0.5 eV off for Schottky and Frenkel pairs, nearly all in halides, and a like calculation of neutral oxygen vacancies was 0.8 eV off. All those tests but the oxygen vacancies' had VASP's energies for the supercells, and not our DFT code's. The cells weren't relaxed again in our DFT code, which would usually change the energies only slightly."}, "notes": ["Charges from +1 to −1 were calculated, in a supercell of 72 atoms whose images lie 9.9 Å apart. There, at one mean-value k-point, away from Γ, VASP relaxed eleven defect structures with PBEsol, and then, with r²SCAN, the best at each charge that the defect held. A relaxation stops, often at its first step in the second functional, once it is predicted to gain under 4 meV more in the first or 8 meV in the second, and that gain is counted. One that runs out of steps may have up to 50 meV left. The size correction (after Kumagai and Oba) uses a static permittivity of 23 to 24 by axis.", "Where W has a partly filled d or f shell, its levels are less sure, since r²SCAN misplaces such a shell.", "Only the nearest neighbours are listed, so longer bonds may be left out. In such a compound of Bi, HSE06's gap may be too wide as well as too narrow, and the levels' depths err with it. The edges' error also passes into the formation energies of charged states, and of those with a shallow or localised carrier.", "Spin–orbit coupling is left out, though it is strong in the 5d shell of W, so any level or spin that involves that shell is less sure.", "The remaining notes are on the crystal's structure and ground state.", "With spin–orbit coupling a gap in r²SCAN is usually too narrow, so it needn't be nearer the real one than the gap without."], "caution": "Some of these results are doubtful; see the notes after them.", "structure": {"cell": {"a": 5.359, "c": 9.925}, "sites": [["Bi", "2b", 0, 0, 0], ["Sn", "2c", "1/3", "2/3", 0.25], ["Sb", "2d", "2/3", "1/3", 0.25], ["O", "12i", 0.0104, 0.3699, 0.6395]], "relaxed_in": "r²SCAN", "starting_structure": "a calculated one from the Alexandria database"}, "values": {"host_band_gap_eV": 3.44, "stable_charges": [1, 0], "further_charges_may_be_stable": true, "transition_levels": [{"charges": "+1/0", "above_valence_band_eV": null, "below_conduction_band_eV": null}], "formation_energy_with_fermi_level_at_valence_band_top_eV": {"+1": -1.23, "0": null, "-1": 4.84}, "formation_energy_with_fermi_level_in_mid_gap_eV": 0.49, "growth_for_these_energies": {"favours_the_defect": "most", "chemical_potentials_from_elements_at_0_K_eV": {"W": -3.39, "Sb": -0.45}, "in_equilibrium_with": ["the phases into which the crystal would decompose, in its place", "solid BiSbO₄ from the Materials Project", "solid BiSb₃O₈ from our own calculations", "solid Bi₂WO₆ from the Materials Project"]}, "unpaired_electrons": {"+1": 0, "0": 1}}, "ground_state": {"method": "r²SCAN", "program": "our DFT code", "energy_above_hull_meV_per_atom": 29, "magnetic_order": "none"}, "notes_on_the_results": {"notes": ["Aligned by the mean electrostatic potential, HSE06's valence-band top lies 0.48 eV below r²SCAN's, and its conduction-band bottom 0.21 eV above r²SCAN's, whose gap is 2.75 eV with the supercell's settings. These values leave out spin–orbit coupling, which narrows the ground state's gap by 0.38 eV. Unless it is said below, a deep level stays put while those edges move, so its depth changes by that edge's shift.", "The formation energies and levels are from single points in our DFT code with r²SCAN, at the same k-point, on the structures that VASP relaxed: the perfect cell's and the defect's at charges of +1, 0 and −1, and also as the trapped electron distorts it. The elements' energies are our DFT code's too, as the chemical potentials are. The structures, the spins, the orbitals that decide which states count and the relaxation that follows a capture are VASP's. So are r²SCAN's own gap and band edges above.", "It isn't known whether the defect can turn negative.", "At a charge of +1, it has 6 O at 1.93 Å, where Sb had 6 O at 1.99 Å. At a charge of 0 the defect has the localised electron. 70% of its orbital is on one W, with 6% on one O nearby. The W's 6 bonds to O, of 1.93 Å, change by between −0.02 and +0.12 Å.", "These energies put the crystal 29 meV per atom above its competing phases of other formulas, which is within the functional's error, so it is taken as level with them, which narrows the chemical potentials' range or fixes them.", "The following capture's numbers are only for information, and aren't settled, since the energy of one of its two charges isn't. At a charge of 0 the defect can capture a hole from the valence-band top, which frees 2.35 eV. The atoms then move, by 2.4 amu^½ Å in mass-weighted distance, and give 0.85 eV to phonons, so the emission peaks at 1.50 eV. Of that relaxation, 0.36 eV is the correction for the cell's size, mostly for the ions' polarisation beyond it. The motion and its forces are only those within the cell. By the forces that set off that motion, the phonons' mean energy is 69 meV, and so the Huang–Rhys factor is 12. That makes the band 0.57 eV wide at half its height in the cold, and 0.61 eV at 300 K. The two states' parabolas cross 0.66 eV up, which is the classical barrier to capture without light. Any error in HSE06's gap passes into these energies.", "At a charge of 0 the electron settles deeply on W, whose empty d levels r²SCAN may put far too low, so that charge's energy and levels aren't settled.", "These numbers aren't settled, and are only for information. With the Fermi level at the valence-band top, the formation energy came out at 1.12 eV at a charge of 0. A localised carrier's energy is from an orbital of the distorted cell without it, and moves with its band edge from r²SCAN to HSE06. Counted from the valence-band top, the runs put the level (+1/0) at 2.35 eV.", "O₂ is taken as no richer than at 1000 K and 1 bar, and all else is at 0 K. With the Fermi level less than 1.23 eV above the valence-band top its energy is below zero, so it would form until it had pushed the Fermi level back.", "The remaining notes are on the crystal's structure and ground state.", "Without spin–orbit coupling, a wide gap in r²SCAN of an oxide of Bi is typically within about 10% of the measured edge of absorption."]}, "run_times": {"this_property": ["Our DFT code, r²SCAN single point, 6 runs: from 13 s (18 atoms, 48 k-points) to 75 s (72 atoms, 1 k-point, charged cell) on 4 vCPUs, summing to 4.1 min.", "Our DFT code, HSE06 single point (18 atoms, 48 k-points): 42 s on 16 vCPUs (AMD EPYC).", "Our DFT code, r²SCAN single point with band energies (18 atoms, 75 k-points, bands at 4 k-points): 10 s on 4 vCPUs (AMD EPYC).", "Our DFT code, r²SCAN DFPT Γ-point phonons, permittivity and Born charges with their ground state (18 atoms, 48 k-points, further k-points of its own for the field's response): 47 s on 16 vCPUs (AMD EPYC).", "pydefect, finite-size charge corrections, 18 runs: 2 to 4 s each on 4 vCPUs, summing to 44 s.", "Our DFT code, r²SCAN single point with band energies (18 atoms, 75 k-points, bands at 14 k-points): 11 s on 4 vCPUs (Intel Xeon).", "Its runs, timed or not, include those on the perfect crystal, and any on an element, but not those behind its hull of competing phases."]}}